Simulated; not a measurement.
{"formula": "FeScO3", "space_group": "P6_3/mmc", "property": "magnetocrystalline anisotropy and orbital moments", "method": {"name": "r²SCAN with spin–orbit coupling, in the projected form, by second variation, without the spins' canting", "program": "dft", "known_error": "On insulators with first-row d³ or high-spin d⁵ ions in our tests, it missed the measured anisotropy by up to 0.35 meV per magnetic atom. On eight of those in the DFT code, second variation missed by up to 0.13 meV, which was half of that crystal's measured value, and gave the wrong sign for one with a tiny anisotropy. r²SCAN has no unique form for spins that can tilt. On 60 random magnets with small cells, in the DFT code but with older PAW data and coarser k-meshes, the spin–orbit part in its multicollinear form, which we trust less, differed from the projected form's by a median of 21%, and had the other sign for 6."}, "notes": ["These values belong to the calculated collinear order, which may well not be the real one, and another order would have others.", "None of the insulators with first-row d³ or high-spin d⁵ ions that we set against measurement had a measured anisotropy over 0.3 meV per magnetic atom. Where the calculated one was larger, PBE and r²SCAN have differed by as much as a factor of two or three.", "The anisotropy is for 0 K, and includes the dipolar energy. We haven't tested the orbital moments against measurements.", "An element's sites are numbered as they come in the structure.", "The remaining notes are on the crystal's structure and ground state.", "Another structure of this formula, one from the Materials Project in space group P6_3cm, lies 10 meV per atom below the crystal.", "In our tests on oxides, the gap in r²SCAN with a U missed measured ones by 0.5 eV on average, and was about as often too wide as too narrow.", "r²SCAN+U can choose the wrong magnetic order, or give one to a crystal that really has none."], "caution": "The crystal's structure or ground state is in some doubt; see the notes after the results.", "structure": {"cell": {"a": 3.309, "c": 11.898}, "sites": [["Fe", "2c", "1/3", "2/3", 0.25], ["Sc", "2a", 0, 0, 0], ["O", "2b", 0, 0, 0.25], ["O", "4f", "1/3", "2/3", 0.0823]], "relaxed_in": "r²SCAN+U (U = 2.5 eV on Fe)", "starting_structure": "a calculated one from the Alexandria database"}, "values": {"anisotropy_constant_MJ_per_m3": 0.94, "anisotropy_energy_meV_per_magnetic_atom": 0.33, "easy_axis": "c", "hard_axis": "a", "direction_is_clear_of_the_known_error": false, "orbital_moments_μB": {"spins along c": {"Fe": 0.016}, "spins along [120]": {"Fe": 0.016}}}, "ground_state": {"method": "r²SCAN+U", "program": "dft", "energy_above_hull_meV_per_atom": 33, "magnetic_order": "antiferromagnetic"}, "notes_on_the_results": {"notes": ["In the calculated order, spins are opposed in 2/3 of the Fe–Fe pairs at 3.31 Å. The real crystal's pattern can be another.", "Spin–orbit coupling is added to the collinear state by second variation. In r²SCAN the spin moments within atomic spheres are Fe ±3.68, O1 ±0.09, O2 ±0.10 μB. This calculation leaves out the U, so its moments and gap differ from the ground state's. Without spin–orbit coupling, and on a rough k-mesh, the gap is about 1.3 eV.", "The easiest direction comes out as c. Spins along [120] cost 0.331 meV per magnetic atom more, and along a, the hardest, 0.382. The barrier between the first two is K = 0.94 MJ/m³. In our tests on insulators semilocal functionals have missed by as much as this K, so which direction is easiest is in some doubt. The order has less symmetry than the crystal, and this is for the domain whose spins are reversed by the shortest step along [110] and kept by that along a.", "In meV per magnetic atom, the energy along [120] less that along c is made of +0.330 from spin–orbit coupling in second variation and +0.001 from the dipolar fields between the atoms (without a sample's shape). Half the change in each element's spin–orbit energy is Fe +0.346, Sc +0.005, O −0.016. That splits what two elements cause together equally between them, and would add up to the first part if second order were exact.", "Orbital moments are means over a site's atoms, projected on orthogonalised (Löwdin) atomic orbitals, in second variation, and positive where parallel to the atom's spin.", "The dipolar part is summed over the spin density of the run without spin–orbit coupling. It leaves out each atom's field on itself, taking an atom to be all the points that lie nearest to it. With touching spheres as the atoms, it would be −0.002 meV per magnetic atom, in place of +0.001.", "In its projected form, r²SCAN sees the spin density only along the direction that is being tested, so a tilt of the spins away from that direction has no exchange field. Symmetry lets the spins cant when they lie along some of these directions. The projected form leaves out the energy of that canting, which can exceed the whole anisotropy, and reverse its sign. Second variation in the multicollinear form, which includes canting but can also give an ion a false anisotropy, above all one of spin ½, would make the whole energy along [120] less that along c +0.62 meV per magnetic atom, in place of +0.33.", "The finest k-mesh has 192 points, with a smearing of 0.05 eV. The directions are compared by their free energies at that smearing. The PAW data and the cutoff, of 594 eV, are the defaults of the DFT code.", "The remaining notes are on the crystal's structure and ground state.", "A non-collinear magnetic order, of which none was calculated, is likely to be lower.", "In its magnetic order, a distortion shifts atoms by up to 0.02 Å, which is averaged out in the structure that is given."]}, "run_times": {"this_property": ["r²SCAN single point (40 atoms, 24 k-points, spin-polarised): 64 s on 8 vCPUs (Intel Xeon).", "NumPy and SciPy, dipolar sum over the spin density: 52 s on 8 vCPUs (Intel Xeon).", "r²SCAN single point with force-theorem magnetic anisotropy, continued from the converged state, 3 runs (40 atoms, 24 k-points, spin-polarised): from 3.3 min to 11 min (192-point k-mesh for the non-self-consistent bands) on 8 vCPUs (Intel Xeon), summing to 23 min.", "Together these used 3.3 vCPU-hours."]}}